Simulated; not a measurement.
{"formula": "Bi2MoO6", "space_group": "Cmce", "property": "quasiparticle band gap", "method": {"name": "G₀W₀ from r²SCAN, without phonons or spin–orbit coupling, but for the values that name the coupling", "program": "dft", "known_error": "In our tests on 47 oxides of early transition metals, G₀W₀ from r²SCAN was nearly always too wide: by 0.3 eV on average against ten band gaps, and by 1.2 against 37 edges of absorption. With Ti, V or Cr that is probably partly because our basis is incomplete."}, "notes": ["For the gap with spin–orbit coupling, each band edge is moved as the coupling moves it in r²SCAN.", "The DFT code gives the quasiparticle levels, and our own scripts extrapolate them in plane waves and k-points and interpolate them onto a denser mesh of k-points.", "Coordinates of k are in the reciprocal axes of the conventional cell.", "The remaining notes are on the crystal's structure and ground state.", "A real form can lie above another if it is made at high pressure or temperature. DFT can also misrank two forms, as r²SCAN puts rutile above anatase, and hcp Co above bcc."], "caution": "Some of these results are doubtful; see the notes after them.", "values": {"band_gap_eV": 1.05, "gap_type": "indirect, but nearly direct", "valence_top_at": "near k = (0.5, 0, 0.38)", "conduction_bottom_at": "zone-boundary point k = (0, 1, 0)", "least_direct_gap_eV": 1.09, "least_direct_gap_at": "zone-boundary point k = (0, 1, 0)", "numerical_error_eV": 0.07, "quasiparticle_weight_at_valence_top": 0.72, "quasiparticle_weight_at_conduction_bottom": 0.75, "gap_between_the_same_states_in_r²SCAN_eV": 0.49, "gap_between_the_same_states_with_bare_exchange_eV": 8.0, "band_gap_with_spin_orbit_eV": 1.07, "gap_type_with_spin_orbit": "direct, or nearly so", "valence_top_with_spin_orbit_at": "zone-boundary point k = (0, 1, 0)", "least_direct_gap_with_spin_orbit_eV": 1.07}, "measured": ["Measured on Bi2MoO6 (Pca21): band gap 2.7 eV (approximate value).", "Measured on Bi2MoO6 (orthorhombic Aurivillius, Pca21): band gap 2.56 eV (powder, UV-vis diffuse reflectance)."], "structure": {"cell": {"a": 5.374, "b": 16.632, "c": 5.387}, "sites": [["Bi", "8f", 0, 0.1726, 0.4769], ["Mo", "4a", 0, 0, 0], ["O", "8e", 0.25, 0.2499, 0.25], ["O", "8e", 0.25, 0.4813, 0.25], ["O", "8f", 0, 0.1099, 0.0766]], "relaxed_in": "r²SCAN", "starting_structure": "a calculated one from the Materials Project"}, "ground_state": {"method": "r²SCAN", "program": "dft", "energy_above_hull_meV_per_atom": 59, "band_gap_eV": 0.45, "band_gap_with_spin_orbit_eV": 0.48, "magnetic_order": "none"}, "notes_on_the_results": {"notes": ["Other k-points, in another valley or along a flat band, lie so near an edge in energy that whether the gap is direct is too close to tell. Taken at face value, the valence band is 0.04 eV lower at Γ than at a point near k = (0.5, 0, 0.38), and the conduction band is 0.01 eV higher at Γ than at the zone-boundary point k = (0, 1, 0).", "In r²SCAN the valence-band top is at a point near k = (0.25, 1, 0.2), where G₀W₀'s band is too near its own top to tell which is higher.", "In r²SCAN the conduction-band bottom is at Γ, where G₀W₀'s band is too near its own bottom to tell which is lower.", "On 72 k-points, with the screening and the empty bands cut off at 100 eV, G₀W₀'s gap is an unconverged 0.91 eV. Extrapolating the mesh, from 36 and 72 points, changes that by −0.01 eV. Extrapolating the basis, by runs with harder PAW files and cutoffs of up to 260 eV on a coarser mesh, and by a remainder that is fitted to higher cutoffs in small cells, changes it by +0.14 eV. An edge lies between the mesh's points, where the correction is interpolated. The numerical error is about ±0.07 eV, mostly from the basis.", "With the coupling, r²SCAN's least direct gap is 0.61 eV. Its bands are taken not to be inverted, since the states on the gap's two sides don't exchange their weights on the elements.", "The remaining notes are on the crystal's structure and ground state.", "The crystal lies 59 meV per atom above another structure of this formula, a measured one (COD 9011351) in space group Pca2_1."]}, "run_times": {"this_property": ["G₀W₀@r²SCAN quasiparticle energies with their ground state, 2 runs (18 atoms): 26 s (36 k-points, 627 bands, 100 eV screening cutoff) and 54 s (4 k-points, 2,388 bands, 260 eV screening cutoff) on 16 vCPUs (AMD EPYC).", "G₀W₀@r²SCAN quasiparticle energies with their ground state (18 atoms, 72 k-points, 627 bands, 100 eV screening cutoff): 44 s on 60 vCPUs (Intel Xeon).", "G₀W₀@r²SCAN quasiparticle energies with their ground state, 3 runs (18 atoms, 4 k-points): from 16 s (627 bands, 100 eV screening cutoff) to 49 s (1,255 bands, 165 eV screening cutoff) on 4 vCPUs (AMD EPYC), summing to 91 s.", "r²SCAN single point with band energies, 3 runs (18 atoms): from 14 s (120 k-points, bands at 1 k-point) to 19 s (120 k-points, bands at 18 k-points) on 4 vCPUs (AMD EPYC), summing to 47 s.", "r²SCAN+SOC single point with band energies, 2 runs (18 atoms, 75 k-points): 15 s (bands at 9 k-points) and 26 s (with a search for the band edges over many further k-points) on 16 vCPUs (AMD EPYC).", "Together these used 85 vCPU-minutes."]}}